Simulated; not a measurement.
{"formula": "La2Au3Zn4In", "space_group": "P-4m2", "property": "plasma frequency and Fermi velocity", "method": {"name": "r²SCAN", "program": "The DFT code and BoltzTraP2 26.3.1", "known_error": "In our tests on 28 metals, its plasma frequencies missed the measured ones by 13% in the median and were mostly too high, most of all in the magnets Fe and FeSn, at 1.7 and 2.6 times the measured."}, "notes": ["BoltzTraP2 interpolated the bands from 252 irreducible k-points. The sums over the Fermi surface are at 300 K, without spin–orbit coupling. The plasma frequency is Drude's, unscreened. All electrons are taken to have one mean free path λ, which isn't calculated. Correlations that make electrons heavier are left out."], "values": {"plasma_frequency_eV": 4.62, "rms_fermi_velocity_1e5_m_per_s": 5.22, "resistivity_times_mean_free_path_1e-16_ohm_m2": 12.7, "lowest_plasma_frequency_eV": 3.01, "highest_plasma_frequency_eV": 5.24, "resistivity_times_mean_free_path_along_best_axis_1e-16_ohm_m2": 9.85, "resistivity_times_mean_free_path_along_worst_axis_1e-16_ohm_m2": 29.7}, "structure": {"cell": {"a": 4.352, "c": 11.136}, "sites": [["La", "2g", 0, 0.5, 0.2579], ["Au", "1a", 0, 0, 0], ["Au", "2g", 0, 0.5, 0.6307], ["Zn", "1c", 0.5, 0.5, 0.5], ["Zn", "1d", 0, 0, 0.5], ["Zn", "2g", 0, 0.5, 0.8595], ["In", "1b", 0.5, 0.5, 0]], "relaxed_in": "r²SCAN", "starting_structure": "a calculated one from the Alexandria database"}, "ground_state": {"method": "r²SCAN", "program": "dft", "energy_above_hull_meV_per_atom": 15, "magnetic_order": "none"}, "notes_on_the_results": {"notes": ["The plasma frequency is 5.24 eV in the ab plane and 3.01 along c, with a root mean square of 4.62. On their own k-mesh, these sums have 0.63 states per eV and atom at the Fermi level.", "The resistivity times λ is 9.85 × 10⁻¹⁶ Ω m² in the ab plane and 29.7 along c, with a harmonic mean of 12.7."]}, "run_times": {"this_property": ["r²SCAN single point with band energies (10 atoms, 256 k-points, bands at 50 k-points): 23 s on 4 vCPUs (AMD EPYC).", "r²SCAN single point with band energies, 4 runs (10 atoms, 256 k-points): from 15 s (bands at 105 k-points) to 41 s (bands at 320 k-points) on 16 vCPUs (AMD EPYC), summing to 98 s.", "BoltzTraP2, band interpolation and Boltzmann transport, 3 runs (10 atoms, 7 bands): from 4 s (50 irreducible k-points) to 5 s (252 irreducible k-points) on 4 vCPUs (Intel Xeon), summing to 13 s.", "Together these used 29 vCPU-minutes."]}}